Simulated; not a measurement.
{"material": "amorphous Zr₆₇Ti₁₇Hf₁₆ oxide", "family": "optical oxide films and glasses", "design": {"base": "Zr", "second": "Ti", "second_percent": 17, "third": "Hf", "third_percent": 16, "fourth": null, "fourth_percent": 0}, "nominal_atomic_percent": {"Hf": 5.33, "O": 66.67, "Ti": 5.67, "Zr": 22.33}, "method": "One cell of this glass, which learned potentials quenched from the melt and DFT then relaxed. One cell's values scatter about the glass's. Springs kept the hot anions from pairing. So fast a quench leaves more disorder than a real glass has, and the composition may really crystallise or unmix. VASP then calculated the cells in r²SCAN+rVV10 at one k-point, without spin. A cell counts as relaxed if no force is over 0.15 eV/Å. A learned potential proposes how the ions follow a strain or a field, and directions in which it slides are pinned. That can leave one cell's modulus a fifth too high. The moduli are Voigt's averages, an upper bound. Neighbours are counted within 1.32 times the cation's usual distance to its three nearest anions, and their means are over the cations. The mean bond length averages each kind of bond's median. The formation energy is from the elements' crystals and molecules, whose runs had their own cutoff and k-meshes, with no correction. The electrons' responses are plain r²SCAN's. The spectrum is of independent electrons on a finer mesh, with the empty bands raised by HSE06's shift. Tauc's line is fitted where α is 30,000 to 200,000 per cm, and no gap is given where it ends well below the cells' lowest transitions. The index is at 633 nm, from ε∞ in a finite field, with that spectrum's dispersion.", "check_against_measurements": {"summary": "Against measurements on dense films and bulk glasses of oxides and oxynitrides, this method's mean error, and its root-mean-square error in a change, were: density 1% low and 5% (45 cases); Young's modulus 18% low and 21% (29 cases); index 1% high and 3% (34 cases); dielectric constant κ 3% low and 37% (76 cases); Tauc gap 13% low and 23% (31 cases, and 1 with no value). Over amorphous materials of all sorts, they were 1% high and 2% for 50 bond lengths, and 1% high and 13% for 53 coordination numbers. No formation energy or thermal conductivity was compared.", "properties": {"density": {"bar": "met", "least_change_taken_as_resolved": "12%"}, "Young's modulus": {"bar": "missed, with an error in a change of 21% (23% among films), against a bar of 11% and 64% for predicting no change", "least_change_taken_as_resolved": "26%"}, "refractive index": {"bar": "missed, with an error in a change of 4.1% among films, against a bar of 3.5% and 19% for predicting no change", "least_change_taken_as_resolved": "7%"}, "dielectric constant κ": {"bar": "missed, with an error in a change of 37% (45% among films), against a bar of 15% and 90% for predicting no change", "least_change_taken_as_resolved": "57%"}, "Tauc gap": {"bar": "missed, with an error in a change of 23%, against a bar of 9% and 39% for predicting no change", "least_change_taken_as_resolved": "26%"}, "mean bond length": {"bar": "missed, with an error in a change of 2.7% among films, against a bar of 2% and 22% for predicting no change", "least_change_taken_as_resolved": "4%"}, "mean coordination number": {"bar": "missed, with an error in a change of 13% (15% among films), against a bar of 10% and 69% for predicting no change", "least_change_taken_as_resolved": "17%"}}}, "known_limit": "In the comparison with measurements, five of nine films with much La or Zr had a calculated κ of 1.6 to 1.8 times the measured one, though two of LaLuO₃ had a third too little. So a rise in κ that comes from adding either may not be real.", "atoms_in_the_cell": {"Hf": 5, "O": 68, "Ti": 6, "Zr": 23}, "density_g_per_cm3": 5.537, "youngs_modulus_gpa": 118.267, "mean_coordination": 6.206, "mean_bond_length_angstrom": 2.083, "formation_energy_ev_per_atom": -3.589, "static_dielectric_constant": 20.548, "refractive_index": 2.154, "tauc_gap_ev": 4.268, "bulk_modulus_gpa": 117.6, "shear_modulus_gpa": 44.382, "electronic_dielectric_constant": 4.471, "hse06_gap_between_levels_at_gamma_ev": 4.45, "failures": [], "structure_from_the_learned_potential": {"cubic_cell_side_angstrom": 10.942, "positions_angstrom": {"Hf": [[6.633, 1.363, 7.3], [3.374, 4.94, 4.68], [3.631, 6.607, 1.604], [0.293, 2.839, 5.921], [6.448, 3.237, 9.849]], "O": [[3.194, 4.303, 1.448], [9.389, 0.399, 2.199], [6.083, 10.455, 6.499], [2.216, 4.568, 8.545], [9.617, 1.502, 6.349], [4.488, 1.642, 6.705], [3.543, 10.056, 9.168], [6.941, 2.018, 5.383], [0.67, 2.204, 7.828], [8.101, 2.522, 3.167], [8.843, 8.308, 8.208], [3.244, 0.461, 3.488], [7.529, 7.186, 0.74], [3.119, 2.236, 9.152], [4.76, 2.76, 0.23], [10.073, 7.965, 10.679], [10.093, 3.455, 1.563], [5.723, 10.589, 0.831], [10.883, 10.052, 7.349], [6.049, 8.648, 9.56], [0.012, 7.294, 7.184], [9.817, 6.908, 4.979], [3.069, 8.334, 2.688], [3.325, 6.213, 10.602], [4.777, 4.615, 6.241], [7.752, 2.023, 0.158], [0.978, 8.296, 4.369], [4.898, 4.215, 8.941], [6.13, 8.567, 2.471], [10.594, 10.536, 4.459], [7.384, 3.02, 8.164], [5.322, 5.763, 1.93], [0.943, 10.342, 1.868], [10.522, 2.182, 4.024], [9.51, 4.141, 5.343], [5.781, 1.738, 2.575], [1.701, 1.172, 5.394], [4.602, 9.606, 4.376], [6.87, 4.756, 4.146], [4.565, 6.625, 4.585], [8.869, 5.573, 2.495], [8.043, 9.871, 0.552], [10.121, 4.861, 9.992], [1.685, 7.857, 9.152], [2.304, 5.906, 3.102], [6.21, 7.944, 6.621], [10.068, 2.337, 9.684], [3.406, 0.562, 1.043], [8.078, 0.165, 8.173], [1.351, 3.617, 10.718], [4.419, 3.37, 3.849], [2.234, 6.382, 5.719], [2.718, 9.475, 6.146], [9.866, 8.127, 2.289], [7.984, 5.743, 6.949], [1.81, 2.466, 2.571], [10.516, 10.434, 9.936], [0.365, 6.091, 1.297], [7.222, 7.295, 4.473], [7.791, 4.542, 10.832], [8.491, 9.661, 5.637], [4.375, 8.37, 0.592], [3.785, 6.98, 7.881], [7.282, 10.779, 3.614], [0.188, 4.697, 3.601], [2.274, 3.708, 5.901], [0.025, 4.649, 7.338], [5.788, 1.312, 9.181]], "Ti": [[9.151, 3.275, 0.034], [6.364, 2.966, 3.982], [6.55, 8.805, 0.477], [9.369, 3.945, 3.478], [9.661, 5.739, 6.429], [0.394, 3.697, 9.073]], "Zr": [[10.386, 8.912, 5.704], [3.795, 8.123, 9.487], [9.406, 6.269, 0.473], [3.503, 0.212, 5.559], [3.862, 2.326, 2.104], [1.873, 6.398, 7.677], [6.618, 9.222, 4.759], [8.945, 0.777, 4.481], [6.268, 6.067, 5.905], [10.732, 8.642, 8.909], [1.065, 0.716, 3.356], [0.085, 6.838, 3.279], [4.267, 9.902, 2.233], [3.011, 8.067, 4.756], [7.161, 9.185, 7.924], [3.346, 4.146, 10.335], [10.161, 9.762, 1.081], [3.652, 3.318, 7.421], [10.058, 0.763, 8.274], [4.09, 0.753, 10.079], [1.136, 4.245, 1.804], [6.971, 6.51, 2.659], [7.412, 0.674, 1.659]]}}, "structure_relaxed_by_dft": {"cubic_cell_side_angstrom": 10.94, "positions_angstrom": {"Hf": [[6.637, 1.372, 7.296], [3.367, 4.936, 4.686], [3.624, 6.596, 1.592], [0.292, 2.824, 5.923], [6.446, 3.242, 9.838]], "O": [[3.189, 4.309, 1.443], [9.389, 0.41, 2.199], [6.069, 10.467, 6.484], [2.205, 4.57, 8.54], [9.612, 1.508, 6.349], [4.494, 1.657, 6.701], [3.556, 10.057, 9.169], [6.94, 2.008, 5.368], [0.673, 2.194, 7.835], [8.095, 2.531, 3.167], [8.835, 8.291, 8.243], [3.243, 0.472, 3.491], [7.536, 7.187, 0.75], [3.132, 2.241, 9.153], [4.767, 2.763, 0.232], [10.101, 7.953, 10.693], [10.077, 3.459, 1.564], [5.72, 10.584, 0.828], [10.868, 10.038, 7.345], [6.052, 8.643, 9.555], [0.01, 7.282, 7.192], [9.814, 6.903, 4.984], [3.072, 8.319, 2.681], [3.341, 6.208, 10.581], [4.767, 4.614, 6.239], [7.736, 2.032, 0.166], [0.982, 8.287, 4.365], [4.894, 4.214, 8.939], [6.132, 8.562, 2.471], [10.584, 10.537, 4.462], [7.393, 3.03, 8.15], [5.317, 5.765, 1.94], [0.952, 10.33, 1.88], [10.513, 2.189, 4.022], [9.498, 4.149, 5.338], [5.785, 1.75, 2.569], [1.703, 1.181, 5.395], [4.597, 9.607, 4.371], [6.852, 4.759, 4.151], [4.565, 6.625, 4.594], [8.874, 5.575, 2.507], [8.042, 9.866, 0.555], [10.13, 4.869, 9.982], [1.701, 7.864, 9.143], [2.308, 5.894, 3.109], [6.208, 7.948, 6.625], [10.047, 2.344, 9.674], [3.414, 0.562, 1.044], [8.075, 0.164, 8.165], [1.344, 3.617, 10.709], [4.409, 3.372, 3.842], [2.229, 6.376, 5.715], [2.714, 9.475, 6.144], [9.863, 8.14, 2.313], [7.983, 5.761, 6.942], [1.802, 2.452, 2.551], [10.517, 10.435, 9.941], [0.365, 6.082, 1.3], [7.224, 7.299, 4.483], [7.789, 4.543, 10.82], [8.481, 9.656, 5.647], [4.396, 8.352, 0.594], [3.793, 6.984, 7.861], [7.278, 10.784, 3.608], [0.188, 4.691, 3.598], [2.262, 3.706, 5.893], [0.02, 4.625, 7.33], [5.8, 1.315, 9.173]], "Ti": [[9.139, 3.263, 0.039], [6.356, 2.968, 3.974], [6.546, 8.797, 0.476], [9.361, 3.947, 3.479], [9.66, 5.735, 6.432], [0.387, 3.698, 9.057]], "Zr": [[10.388, 8.911, 5.692], [3.81, 8.116, 9.484], [9.401, 6.253, 0.461], [3.529, 0.208, 5.561], [3.86, 2.324, 2.105], [1.876, 6.401, 7.673], [6.616, 9.23, 4.762], [8.933, 0.781, 4.48], [6.256, 6.071, 5.91], [10.733, 8.633, 8.912], [1.065, 0.716, 3.371], [0.079, 6.825, 3.273], [4.258, 9.895, 2.227], [3.01, 8.063, 4.753], [7.166, 9.18, 7.918], [3.34, 4.14, 10.328], [10.164, 9.764, 1.084], [3.645, 3.322, 7.418], [10.057, 0.757, 8.278], [4.102, 0.752, 10.079], [1.136, 4.229, 1.802], [6.965, 6.52, 2.667], [7.407, 0.667, 1.658]]}}, "run_times": ["melt and quench on the learned potential PET-MAD-S 1.6 (with VASP's single points, to correct its pressure), 6 runs (99 to 102 atoms): 5,567 to 6,886 s each on 4 vCPUs (AMD EPYC).", "r²SCAN+rVV10 relaxation in VASP, 6 runs (99 to 102 atoms): 403 to 1,859 s each on 16 vCPUs (AMD EPYC, Intel Xeon).", "r²SCAN response to a field in VASP, 4 runs (99 to 102 atoms): 1,447 to 2,183 s each on 16 vCPUs (AMD EPYC, Intel Xeon).", "r²SCAN+rVV10 force constants in VASP, 4 runs (99 to 102 atoms): 548 to 839 s each on 16 vCPUs (AMD EPYC).", "r²SCAN+rVV10 elastic constants in VASP, 6 runs (99 to 102 atoms): 1,043 to 1,610 s each on 16 vCPUs (AMD EPYC).", "HSE06 levels in VASP, 4 runs (99 to 102 atoms): 196 to 417 s each on 16 vCPUs (AMD EPYC).", "r²SCAN optical spectrum in VASP, 4 runs (99 to 102 atoms): 546 to 1,205 s each on 16 vCPUs (AMD EPYC, Intel Xeon)."]}